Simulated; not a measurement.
{"formula": "Pb3Zn3WO6(PO4)2", "space_group": "P321", "property": "Raman spectrum", "method": {"name": "harmonic modes at Γ, from force constants, Born charges and Raman tensors by perturbation theory in r²SCAN, with Placzek's formula for a powder's areas at 532 nm and 300 K, off resonance", "program": "The DFT code, with our own scripts for the modes, their symmetries and their areas", "known_error": "In our tests on 40 insulators, half of 110 measured Raman lines were met within 1.4%, and nine in ten within 7%; the line of largest area was the one that is measured strongest in 8 of 10 crystals (whose spectra we took from memory), and no efficiency was set against a measured one."}, "notes": ["Strongest means of largest area. Widths aren't calculated, and a narrow line may stand taller.", "Only a few kinds of bond are examined in naming a mode's motion, so it may also stretch others.", "The vibrations are calculated without spin–orbit coupling, which can shift them with such heavy atoms.", "Stability away from Γ wasn't calculated.", "The remaining notes are on the crystal's structure and ground state.", "In a wide-gap oxide of Ti, V, Nb, Ta, Mo or W, the gap in r²SCAN is typically 0 to 15% below the measured edge of absorption, by our tests.", "With spin–orbit coupling a gap in r²SCAN is usually too narrow, so it needn't be nearer the real one than the gap without."], "caution": "Some of these results are doubtful; see the notes after them.", "structure": {"cell": {"a": 8.413, "c": 5.159}, "sites": [["Pb", "3e", 0.4042, 0, 0], ["Zn", "3f", 0.7481, 0, 0.5], ["W", "1a", 0, 0, 0], ["P", "2d", "1/3", "2/3", 0.5523], ["O", "2d", "1/3", "2/3", 0.2574], ["O", "6g", 0.0901, 0.2145, 0.2143], ["O", "6g", 0.1963, 0.7207, 0.6683]], "relaxed_in": "r²SCAN", "starting_structure": "a measured one from the Crystallography Open Database"}, "values": {"lines_allowed_by_symmetry": 32, "strongest_line_cm-1": 808, "strongest_line_percent_of_area": 20, "strongest_line_efficiency_1e-9_per_cm_per_sr": 120, "total_efficiency_1e-9_per_cm_per_sr": 610, "lines": [{"frequency_cm-1": 33, "symmetry": "E", "area_percent_of_strongest": null, "kinetic_energy_and_motion": "Pb 81%"}, {"frequency_cm-1": 57, "symmetry": "E", "area_percent_of_strongest": 93, "kinetic_energy_and_motion": "Pb 93%"}, {"frequency_cm-1": 80, "symmetry": "E", "area_percent_of_strongest": 10, "kinetic_energy_and_motion": "Zn 33%, O 30%, Pb 23%"}, {"frequency_cm-1": 82, "symmetry": "A1", "area_percent_of_strongest": 74, "kinetic_energy_and_motion": "Pb 79%"}, {"frequency_cm-1": 100, "symmetry": "E", "area_percent_of_strongest": 3, "kinetic_energy_and_motion": "O 46%, Zn 27%, Pb 15%"}, {"frequency_cm-1": 116, "symmetry": "A1", "area_percent_of_strongest": "<1", "kinetic_energy_and_motion": "O 86%; turns PO₄ groups"}, {"frequency_cm-1": 118, "symmetry": "E", "area_percent_of_strongest": 16, "kinetic_energy_and_motion": "O 43%, Zn 23%, Pb 17%"}, {"frequency_cm-1": 136, "symmetry": "E", "area_percent_of_strongest": 20, "kinetic_energy_and_motion": "O 54%, Zn 37%"}, {"frequency_cm-1": 154, "symmetry": "E", "area_percent_of_strongest": 4, "kinetic_energy_and_motion": "O 51%, W 22%"}, {"frequency_cm-1": 159, "symmetry": "A1", "area_percent_of_strongest": 21, "kinetic_energy_and_motion": "O 47%, Zn 26%"}, {"frequency_cm-1": 192, "symmetry": "A1", "area_percent_of_strongest": 10, "kinetic_energy_and_motion": "Zn 46%, O 35%, P 16%"}, {"frequency_cm-1": 193, "symmetry": "E", "area_percent_of_strongest": 3, "kinetic_energy_and_motion": "Zn 65%, O 29%"}, {"frequency_cm-1": 209, "symmetry": "E", "area_percent_of_strongest": 1, "kinetic_energy_and_motion": "O 63%, Zn 22%"}, {"frequency_cm-1": 242, "symmetry": "E", "area_percent_of_strongest": 1, "kinetic_energy_and_motion": "O 77%"}, {"frequency_cm-1": 270, "symmetry": "A1", "area_percent_of_strongest": 5, "kinetic_energy_and_motion": "O 88%"}, {"frequency_cm-1": 282, "symmetry": "E", "area_percent_of_strongest": 4, "kinetic_energy_and_motion": "O 74%, Zn 20%"}, {"frequency_cm-1": 289, "symmetry": "E", "area_percent_of_strongest": 8, "kinetic_energy_and_motion": "O 78%"}, {"frequency_cm-1": 418, "symmetry": "E", "area_percent_of_strongest": 4, "kinetic_energy_and_motion": "O 94%; bends PO₄ groups"}, {"frequency_cm-1": 431, "symmetry": "E", "area_percent_of_strongest": 11, "kinetic_energy_and_motion": "O 96%; bends PO₄ groups"}, {"frequency_cm-1": 443, "symmetry": "E", "area_percent_of_strongest": "<1", "kinetic_energy_and_motion": "O 96%"}, {"frequency_cm-1": 498, "symmetry": "E", "area_percent_of_strongest": 23, "kinetic_energy_and_motion": "O 82%"}, {"frequency_cm-1": 536, "symmetry": "E", "area_percent_of_strongest": 2, "kinetic_energy_and_motion": "O 67%, P 32%; bends PO₄ groups"}, {"frequency_cm-1": 547, "symmetry": "A1", "area_percent_of_strongest": 13, "kinetic_energy_and_motion": "O 98%"}, {"frequency_cm-1": 566, "symmetry": "E", "area_percent_of_strongest": 3, "kinetic_energy_and_motion": "O 77%, P 19%; bends PO₄ groups"}, {"frequency_cm-1": 598, "symmetry": "A1", "area_percent_of_strongest": 9, "kinetic_energy_and_motion": "O 79%, P 21%; bends PO₄ groups"}, {"frequency_cm-1": 615, "symmetry": "E", "area_percent_of_strongest": 5, "kinetic_energy_and_motion": "O 98%; stretches W–O and Zn–O"}, {"frequency_cm-1": 672, "symmetry": "E", "area_percent_of_strongest": 4, "kinetic_energy_and_motion": "O 96%; stretches Zn–O and W–O"}, {"frequency_cm-1": 808, "symmetry": "A1", "area_percent_of_strongest": 100, "kinetic_energy_and_motion": "O 100%; stretches W–O"}, {"frequency_cm-1": 947, "symmetry": "A1", "area_percent_of_strongest": 47, "kinetic_energy_and_motion": "O 100%; stretches P–O symmetrically"}, {"frequency_cm-1": 977, "symmetry": "E", "area_percent_of_strongest": "<1", "kinetic_energy_and_motion": "O 59%, P 41%; stretches P–O antisymmetrically"}, {"frequency_cm-1": 999, "symmetry": "E", "area_percent_of_strongest": 1, "kinetic_energy_and_motion": "O 61%, P 39%; stretches P–O antisymmetrically"}, {"frequency_cm-1": 1067, "symmetry": "A1", "area_percent_of_strongest": 5, "kinetic_energy_and_motion": "O 57%, P 43%; stretches P–O antisymmetrically"}], "optical_modes_by_where_symmetry_allows_them": {"Raman": "10A1", "infrared": "12A2", "Raman and infrared": "22E"}, "mean_electronic_permittivity": 4.02}, "ground_state": {"method": "r²SCAN", "program": "dft", "energy_above_hull_meV_per_atom": 0, "magnetic_order": "none"}, "notes_on_the_results": {"notes": ["Its lines under 50 cm⁻¹ aren't counted among the strongest, in the shares or in the efficiencies. They lie close to the laser's own line, and their areas go nearly as the inverse square of an unsure frequency. As calculated, and in percent of the strongest line above 50 cm⁻¹, the area is 375 at 33 cm⁻¹.", "The line at 57 cm⁻¹ is 93% as strong as the strongest, so a small error could make them change places.", "In the vibration at 808 cm⁻¹, with the largest move of an atom taken as 0.1 Å, the first-order changes of length include +0.10 Å for W–O (1.92 Å long) and −0.07 to 0.00 Å for Zn–O (1.92 to 1.98 Å long, and changing most at 1.92).", "For the three strongest lines above 50 cm⁻¹, the sites with at least 15% of the kinetic energy are: O2 (99%) in the A1 line at 808 cm⁻¹; Pb (93%) in the E line at 57 cm⁻¹; Pb (79%) in the A1 line at 82 cm⁻¹. An element's sites are numbered in the structure's order.", "Polar modes are given at their transverse frequencies, with only the Raman area that is scattered within about 15 cm⁻¹ of those. Their longitudinal and oblique waves scatter at other frequencies, up to 1105 cm⁻¹, and are left out of the lines, the total and the shares."]}, "run_times": {"this_property": ["r²SCAN DFPT Γ-point phonons, permittivity and Born charges with their ground state (23 atoms, 36 k-points, further k-points of its own for the field's response): 60 s on 16 vCPUs (AMD EPYC).", "r²SCAN DFPT Raman tensors and χ⁽²⁾ with their ground state (23 atoms, 12 k-points, 36-point k-mesh for the density and further k-points of its own for the field's response): 2.6 min on 16 vCPUs (Intel Xeon).", "Together these used 58 vCPU-minutes."]}}